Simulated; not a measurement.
{"formula": "CaHf2P3", "space_group": "P-3m1", "property": "plasma frequency and Fermi velocity", "method": {"name": "r²SCAN", "program": "The DFT code and BoltzTraP2 26.3.1", "known_error": "In our tests on 28 metals, its plasma frequencies missed the measured ones by 13% in the median and were mostly too high, most of all in the magnets Fe and FeSn, at 1.7 and 2.6 times the measured."}, "notes": ["BoltzTraP2 interpolated the bands from 204 irreducible k-points. The sums over the Fermi surface are at 300 K, without spin–orbit coupling. The plasma frequency is Drude's, unscreened. All electrons are taken to have one mean free path λ, which isn't calculated. Correlations that make electrons heavier are left out."], "values": {"plasma_frequency_eV": 3.91, "rms_fermi_velocity_1e5_m_per_s": 7.2, "resistivity_times_mean_free_path_1e-16_ohm_m2": 23.5, "lowest_plasma_frequency_eV": 2.23, "highest_plasma_frequency_eV": 4.52, "resistivity_times_mean_free_path_along_best_axis_1e-16_ohm_m2": 17.6, "resistivity_times_mean_free_path_along_worst_axis_1e-16_ohm_m2": 70.7}, "structure": {"cell": {"a": 3.773, "c": 9.616}, "sites": [["Ca", "1a", 0, 0, 0], ["Hf", "2d", "1/3", "2/3", 0.344], ["P", "1b", 0, 0, 0.5], ["P", "2d", "1/3", "2/3", 0.8085]], "relaxed_in": "r²SCAN", "starting_structure": "a calculated one from the Open Quantum Materials Database"}, "ground_state": {"method": "r²SCAN", "program": "dft", "energy_above_hull_meV_per_atom": 0, "magnetic_order": "none"}, "notes_on_the_results": {"notes": ["The plasma frequency is 4.52 eV in the ab plane and 2.23 along c, with a root mean square of 3.91. On their own k-mesh, these sums have 0.22 states per eV and atom at the Fermi level.", "The resistivity times λ is 17.6 × 10⁻¹⁶ Ω m² in the ab plane and 70.7 along c, with a harmonic mean of 23.5."]}, "run_times": {"this_property": ["r²SCAN single point with band energies, 2 runs (6 atoms, 432 k-points): 9 s (bands at 69 k-points) and 20 s (bands at 204 k-points) on 4 vCPUs (AMD EPYC).", "r²SCAN single point with band energies (6 atoms, 432 k-points, bands at 320 k-points): 13 s on 16 vCPUs (AMD EPYC).", "BoltzTraP2, band interpolation and Boltzmann transport, 2 runs (6 atoms, 6 bands): 4 s (69 irreducible k-points) and 5 s (204 irreducible k-points) on 4 vCPUs (Intel Xeon).", "Together these used 6.0 vCPU-minutes."]}}